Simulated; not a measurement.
{"formula": "Tl3Pu2O7", "space_group": "Cmmm", "property": "Bader charges", "method": {"name": "r²SCAN+rVV10, with Bader's analysis of the density", "program": "our DFT code", "known_error": "In our tests on over 100 crystals, our DFT code's and VASP's mean charges of an element differed by 0.01 e in the median, and by about 0.3 e at most, in perchlorates, where our DFT code's match a calculation with all the electrons."}, "notes": ["Sites are numbered by element in the order of the structure's list, and are given only where an element's atoms differ by 0.05 e or more.", "A Bader charge is not an oxidation state: in a salt it's usually smaller, and in an alloy it also counts how the atoms share the space.", "Our own script averages the atoms' charges, and gives any maximum of the density on a bond between two like atoms of a non-metal or metalloid to those atoms.", "Electrons between the atoms, as in an electride, count as an atom's unless the density has a maximum there.", "The values leave out spin–orbit coupling.", "The remaining notes are on the crystal's structure and ground state.", "A partly filled 5f shell has several states in r²SCAN, and a calculation can end in one that is up to 0.1 eV per atom above the lowest, with another gap and another ranking of the magnetic orders.", "r²SCAN+rVV10 can give a metal moments that are too large, or that the real one lacks, and can choose the wrong order."], "caution": "The crystal's structure or ground state is in some doubt; see the notes after the results.", "values": {"mean_charges_e": {"Tl": 0.76, "Pu": 2.59, "O": -1.06}, "charges_of_unlike_sites_e": {"O1": -1.06, "O2": -1.13, "O3": -1.13, "O4": -0.93}, "mean_basin_volumes_Å3": {"Tl": 25.7, "Pu": 14.0, "O": 13.7}}, "structure": {"cell": {"a": 4.342, "b": 21.432, "c": 4.316}, "sites": [["Tl", "2a", 0, 0, 0], ["Tl", "4i", 0, 0.1885, 0], ["Pu", "4j", 0, 0.4022, 0.5], ["O", "2c", 0.5, 0, 0.5], ["O", "4i", 0, 0.402, 0], ["O", "4j", 0, 0.0977, 0.5], ["O", "4j", 0, 0.3144, 0.5]], "relaxed_in": "r²SCAN+rVV10", "starting_structure": "a calculated one from the Alexandria database"}, "ground_state": {"method": "r²SCAN+rVV10", "program": "our DFT code", "energy_above_hull_meV_per_atom": 156, "magnetic_order": "antiferromagnetic"}, "notes_on_the_results": {"notes": ["The remaining notes are on the crystal's structure and ground state.", "The crystal's strongest bonds, judged by their lengths, formed layers before its relaxation, and now form a three-dimensional network.", "The ground state's moments on plutonium are the spins alone, without the orbital moments that spin–orbit coupling brings. The real moments on plutonium, and their order, may be quite different, or they may vanish.", "r²SCAN puts the filled 5f levels of plutonium too high and the empty ones too low, which can close a gap. Such salts are usually insulators, so the real crystal may well have a gap."]}, "run_times": {"this_property": ["Our DFT code, r²SCAN+rVV10 single point with Bader charges (12 atoms, 480 k-points, spin-polarised): 70 s on 16 vCPUs (Intel Xeon)."]}}